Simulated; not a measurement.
{"formula": "CsHgNpTe3", "space_group": "Cmcm", "property": "band gap", "method": {"name": "HSE06, without phonons or spin–orbit coupling", "program": "dft", "known_error": "We have no test on such magnets, and in our tests on four magnetic dioxides of actinides HSE06 missed the measured gap by 0.3 eV on average."}, "notes": ["Spin–orbit coupling, which is left out, splits the 5f bands of neptunium, and may change this gap markedly.", "HSE06 with spin–orbit coupling isn't set up here for magnets.", "The remaining notes are on the crystal's structure and ground state.", "A partly filled 5f shell has several states in r²SCAN, and a calculation can end in one that is up to 0.1 eV per atom above the lowest, with another gap and another ranking of the magnetic orders.", "The ground state's moments on neptunium are the spins alone, without the orbital moments that spin–orbit coupling brings. The real moments on neptunium, and their order, may be quite different, or they may vanish.", "The ground state's two gaps alone don't show whether spin–orbit coupling has inverted the bands.", "r²SCAN+rVV10 can choose the wrong magnetic order, or give one to a crystal that really has none."], "caution": "The crystal's structure or ground state is in some doubt; see the notes after the results.", "values": {"band_gap_eV": 1.29, "gap_type": "direct", "valence_top_at": "Γ", "conduction_bottom_at": "Γ", "least_direct_gap_eV": 1.29, "band_gap_with_spin_orbit_eV": null}, "structure": {"cell": {"a": 4.578, "b": 16.619, "c": 11.929}, "sites": [["Cs", "4c", 0, 0.251, 0.25], ["Hg", "4c", 0, 0.5441, 0.25], ["Np", "4a", 0, 0, 0], ["Te", "4c", 0, 0.9344, 0.25], ["Te", "8f", 0, 0.3715, 0.5476]], "relaxed_in": "r²SCAN+rVV10", "starting_structure": "a calculated one from the Open Quantum Materials Database"}, "ground_state": {"method": "r²SCAN+rVV10", "program": "dft", "energy_above_hull_meV_per_atom": 0, "band_gap_eV": 0.59, "band_gap_with_spin_orbit_eV": 0.38, "magnetic_order": "ferromagnetic", "kind_of_order_is_decided_in_this_method": false}, "notes_on_the_results": {"notes": ["Both edges belong to the majority spin.", "The remaining notes are on the crystal's structure and ground state.", "The magnetic order is undecided, since the lowest states are too close to rank with confidence.", "The gap depends on the order: in r²SCAN+rVV10 and on the same k-points, another state, with opposed spins and no net moment, has a gap that is 0.07 eV wider."]}, "run_times": {"this_property": ["HSE06 single point with band energies, 2 runs (12 atoms, 20 k-points, bands at 4 k-points, spin-polarised): 5.2 to 10 min each on 16 vCPUs.", "PBEsol+U single point, 2 runs (12 atoms, 10 k-points, spin-polarised): 31 s to 5.7 min each on 4 vCPUs (Intel Xeon).", "PBEsol+U search for the lowest filling of the orbitals (12 atoms, 10 k-points, spin-polarised, light settings): 7.0 min on 4 vCPUs (Intel Xeon).", "Together these used 5.0 vCPU-hours."]}}